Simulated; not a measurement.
{"formula": "Ti2AlN", "space_group": "P6_3/mmc", "property": "relaxed structure and ground state", "method": {"name": "rev-vdW-DF2", "program": "VASP 6.6.1", "in_general": "The crystal is relaxed with density functional theory in VASP, a plane-wave PAW code, using rev-vdW-DF2, a nonlocal van der Waals functional, with spin. DFT starts from a learned potential's guess (PET-MAD or PET-OMat) where that lies near the starting structure, and from the starting structure too where the guess goes far. A few collinear magnetic orders are tried wherever a moment survives, and the relaxation keeps the starting symmetry unless such an order lowers it. All this is at 0 K, for perfectly ordered crystals, without zero-point energy, spin–orbit coupling or a Hubbard U. VASP gives the energies, forces and stresses, and our own optimiser moves the atoms and the cell, with the stress corrected for the finite cutoff."}, "structure": {"cell": {"a": 2.98, "c": 13.578}, "sites": [["Ti", "4f", "1/3", "2/3", 0.5854], ["Al", "2c", "1/3", "2/3", 0.25], ["N", "2a", 0, 0, 0]], "relaxed_in": "rev-vdW-DF2", "starting_structure": "a calculated one from the Materials Project", "before_relaxation": {"space_group": "P6_3/mmc", "cell": {"a": 2.98, "c": 13.624}, "sites": [["Ti", "4f", "1/3", "2/3", 0.5858], ["Al", "2c", "1/3", "2/3", 0.25], ["N", "2a", 0, 0, 0]]}}, "values": {"volume_Å3_per_atom": 13.05, "density_g_per_cm3": 4.35, "formation_energy_eV_per_atom": -1.273, "band_gap_eV": 0.0, "magnetic_order": "none"}, "notes_on_the_results": {"notes": ["Relaxed Ti₂AlN: space group P6_3/mmc, 8 atoms in the primitive cell, 13.05 Å³ per atom, 4.35 g/cm³", "Neighbours: Ti has 3 N at 2.07 Å, 3 Al at 2.82 Å and 9 Ti (3 at 2.89 and 6 at 2.98 Å). Al has 6 Ti at 2.82 Å and 6 Al at 2.98 Å [anticuboctahedron]. N has 6 Ti at 2.07 Å [NTi₆ octahedron].", "Formation energy: −1.273 eV per atom, from ω-Ti (space group P6/mmm; rev-vdW-DF2 puts this form 11 meV per atom lower than hcp Ti), fcc Al (space group Fm-3m) and N₂ molecules.", "Magnetism: no moments. No lower state came from starting with parallel spins.", "Band gap (rev-vdW-DF2): none, so it is a metal. The density of states at the Fermi level, averaged over about 0.1 eV, is 0.48 per eV per atom."]}, "run_times": {"this_calculation": ["VASP, rev-vdW-DF2 single point, 4 runs (8 atoms): from 32 s (363 k-points, light settings) to 50 s (507 k-points) on 16 vCPUs (AMD EPYC), summing to 2.8 min.", "The learned potential PET-OMat, finite-difference Hessian to precondition DFT's relaxation, 2 runs (8 atoms): 7 to 8 s each on 4 vCPUs (AMD EPYC).", "VASP, rev-vdW-DF2 relaxation, 2 runs (8 atoms, 3 steps): 1.9 min (300 k-points) and 3.9 min (507 k-points) on 16 vCPUs (AMD EPYC).", "VASP, rev-vdW-DF2 single point with band energies (8 atoms, 507 k-points, bands at 108 k-points): 1.9 min on 16 vCPUs (AMD EPYC).", "Together these used 2.8 vCPU-hours."]}}